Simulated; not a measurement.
{"formula": "FeNiRh2", "space_group": "I-4m2", "property": "electric field gradients and quadrupole couplings", "method": {"name": "r²SCAN", "program": "our DFT code", "known_error": "In our tests on 74 crystals, none a known magnet or with a U, 83 quadrupole couplings lay typically 10% from the measured ones, but small ones can be far off, and in four salts with nearly degenerate d orbitals Fe's Mössbauer splittings were mostly 1.6 to 3 times too large."}, "notes": ["The gradients are for atoms at rest. Vzz is the tensor's principal value of largest size. A coupling is the size of eQVzz/h, for the isotope's tabulated quadrupole moment Q (Stone, IAEA, INDC(NDS)-0833, 2021). A site's number counts its element's sites in the structure's order.", "The gradient at Ni is less sure than the known error says. In our repeats of gradients over 0.3 × 10²¹ V/m² that passed our other checks, our DFT code's and VASP's sizes differed by over a quarter at 17 of 48 sites of Ni and 12 of 44 of Ir, against 4% of all others.", "The gradients are those of the magnetic state, whose order, uneven filling of the orbitals or slight distortion can give a site a gradient or an asymmetry that the structure's symmetry forbids. Where it makes a site's atoms differ, the largest is given. An NQR line leaves out the hyperfine field of that order, which would split it.", "The remaining notes are on the crystal's structure and ground state.", "r²SCAN puts the magnetic metals Cr, Fe and Co too low in energy beside many of their compounds, so one that has been made can seem unstable, most of all where that element is among its competing phases.", "r²SCAN can give a metal moments that are too large, or that the real one lacks, and can choose the wrong order."], "caution": "Some of these results are doubtful; see the notes after them.", "structure": {"cell": {"a": 3.697, "c": 7.481}, "sites": [["Fe", "2a", 0, 0, 0], ["Ni", "2c", 0, 0.5, 0.25], ["Rh", "2b", 0, 0, 0.5], ["Rh", "2d", 0, 0.5, 0.75]], "relaxed_in": "r²SCAN", "starting_structure": "a calculated one from the Alexandria database"}, "values": {"sites": {"Fe": {"Vzz_1e21_V_per_m2": -0.7, "asymmetry": 0.0}, "Ni": {"Vzz_1e21_V_per_m2": 1.77, "asymmetry": 0.0, "Vzz_axis": "along c", "isotope": "61Ni", "quadrupole_coupling_size_MHz": 6.93, "highest_NQR_line_MHz": 3.47}, "Rh1": {"Vzz_1e21_V_per_m2": -1.46, "asymmetry": 0.0}, "Rh2": {"Vzz_1e21_V_per_m2": 0.54, "asymmetry": 0.0}}}, "ground_state": {"method": "r²SCAN", "program": "our DFT code", "energy_above_hull_meV_per_atom": 58, "magnetic_order": "ferromagnetic"}, "notes_on_the_results": {"notes": ["By Löwdin's projections, Ni's d orbitals hold 8.75 electrons, and dxy + dx²−y² − (dxz + dyz)/2 − dz² is +0.01, with z along the axis of Vzz. These counts move charge from anions to cations, so they compare only between sites with like neighbours, and to about 0.03 electron. A positive imbalance makes Vzz more positive, but uneven p orbitals, which aren't counted, often outweigh it.", "At Fe, Rh1 and Rh2, a coarser mesh of k-points may change the gradient by up to a quarter, or by 0.04 × 10²¹ V/m² where it is small.", "The remaining notes are on the crystal's structure and ground state.", "The ground state leaves out spin–orbit coupling, which is strong on Rh, and can change or remove the moments, and with them the order and any gap."]}, "run_times": {"this_property": ["Our DFT code, r²SCAN single point with electric field gradients, 2 runs (4 atoms, spin-polarised): 64 s (7,776 k-points) and 5.4 min (21,296 k-points) on 16 vCPUs (Intel Xeon).", "Our DFT code, r²SCAN single point (4 atoms, 3,888 k-points, spin-polarised): 4.5 min on 4 vCPUs (Intel Xeon).", "Together these used 2.0 vCPU-hours."]}}